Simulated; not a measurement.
{"formula": "Ba3SbN", "space_group": "P6_3/mmc", "property": "point defect", "of": {"defect": "interstitial N"}, "method": {"name": "HSE06 supercell at one k-point, with the atoms held where r²SCAN+rVV10 left them after a search in PBEsol, and corrected for its size", "program": "VASP 6.6.1, with our DFT code for the band gap and the permittivities, and pydefect 0.10.1 for the correction"}, "notes": ["Charges from +3 to −3 were calculated, in a supercell of 50 atoms whose images lie 10.0 Å apart. There, at one mean-value k-point, away from Γ, VASP relaxed 23 defect structures with PBEsol, and then, with r²SCAN+rVV10, the best at each charge that the defect held. A relaxation stops, often at its first step in the second functional, once it is predicted to gain under 4 meV more in the first or 8 meV in the second, and that gain is counted. One that runs out of steps may have up to 50 meV left. The size correction (after Kumagai and Oba) uses a static permittivity of 25 to 49 by axis.", "Each charge's spin was chosen at a k-point that splits degenerate levels, and in PBEsol unless another came close there, so a higher one may be the true one. Only its likeliest places were calculated, so a lower one may have been missed. Only the nearest neighbours are listed, so longer bonds may be left out.", "The remaining notes are on the crystal's structure and ground state.", "Without spin–orbit coupling, a narrow gap in r²SCAN+rVV10 of a compound of Sb, Te, Hg or Tl can be too wide as well as too narrow."], "caution": "Some of these results are doubtful; see the notes after them.", "structure": {"cell": {"a": 7.529, "c": 6.627}, "sites": [["Ba", "6h", 0.8396, 0.6792, 0.25], ["Sb", "2c", "1/3", "2/3", 0.25], ["N", "2a", 0, 0, 0]], "relaxed_in": "r²SCAN+rVV10", "starting_structure": "a calculated one from the Materials Project"}, "values": {"host_band_gap_eV": 1.43, "stable_charges": [2, 1, 0, -1], "transition_levels": [{"charges": "+2/+1", "above_valence_band_eV": 0.17, "below_conduction_band_eV": 1.26}, {"charges": "+1/0", "above_valence_band_eV": 0.6, "below_conduction_band_eV": 0.84}, {"charges": "0/-1", "above_valence_band_eV": 0.92, "below_conduction_band_eV": 0.51}]}, "ground_state": {"method": "r²SCAN+rVV10", "program": "our DFT code", "energy_above_hull_meV_per_atom": 0, "magnetic_order": "none"}, "notes_on_the_results": {"notes": ["VASP then ran HSE06 on six of the defect's structures and on the perfect cell, with the atoms held. Those are the states that were stable in r²SCAN or might become so, and the hybrid hasn't tested any other charge. The valence-band top is the perfect cell's highest level, moved by r²SCAN's step from its k-point to the true top, and the gap of 1.4 eV is HSE06's by our DFT code. These values leave out spin–orbit coupling, which narrows the ground state's gap by 0.09 eV.", "As the Fermi level rises through the gap, the defect's charge goes from +2 to +1, then 0, then −1. (+2/+1) lies 0.17 eV above the valence-band top and 1.26 eV below the conduction-band bottom. (+1/0) lies 0.60 eV above the valence-band top and 0.84 eV below the conduction-band bottom. (0/−1) lies 0.92 eV above the valence-band top and 0.51 eV below the conduction-band bottom.", "Counting from the valence-band top, the study from r²SCAN+rVV10's energies, in the same gap, has (+2/+1) at 0.21 eV; (+1/0) at 0.55 eV; (0/−1) at 0.83 eV.", "At a charge of −1, it has 1 N at 1.37 Å. At a charge of 0, with one unpaired electron and 73% of the atoms' spin on two N, it has 1 N at 1.31 Å. At a charge of +1, with two unpaired electrons and 79% of the atoms' spin on two N, it has 1 N at 1.29 Å. At a charge of +2, with one unpaired electron and 77% of the atoms' spin on two N, it has 1 N at 1.20 Å.", "At a charge of +1, HSE06 leaves a force of 2.5 eV/Å, net of any in the perfect cell, on an atom, so that state might gain up to some tenths of an eV by relaxing.", "That near the valence-band top, and at so high a charge, (+2/+1) may not lie in the gap at all, given the error of the correction for the cell's size.", "In r²SCAN another spin lay about as low at a charge of +1. The hybrid wasn't run with that spin, so such a charge may be more stable than it seems here.", "The remaining notes are on the crystal's structure and ground state.", "Learned potentials relaxed some other structures of this formula and put them higher, and DFT didn't calculate them, so one may still be lower."], "on_the_method": {"known_error": "This sort of defect wasn't checked systematically, but donors' levels deeper than 0.1 eV were 0.3 eV from measured ones on average, and anion vacancies' 0.5 eV."}}, "run_times": {"this_property": ["Our DFT code, r²SCAN single point, 2 runs (10 atoms): 8 s (36 k-points) and 11 s (150 k-points) on 4 vCPUs.", "Our DFT code, r²SCAN single point with band energies, 2 runs (10 atoms, 36 k-points): 10 s (bands at 3 k-points) and 16 s (bands at 40 k-points) on 4 vCPUs (AMD EPYC).", "Our DFT code, HSE06 single point with band energies (10 atoms, 4×4×4 k-mesh, bands at 2 k-points): 89 s on 16 vCPUs (AMD EPYC).", "Our DFT code, r²SCAN single point with band energies (10 atoms, 80 k-points, bands at 4 k-points): 9 s on 4 vCPUs (AMD EPYC).", "Our DFT code, r²SCAN DFPT Γ-point phonons, permittivity and Born charges with their ground state (10 atoms, 80 k-points, 252-point k-mesh for the density and further k-points of its own for the field's response): 62 s on 16 vCPUs (AMD EPYC).", "pydefect, finite-size charge corrections, 36 runs: 2 to 3 s each on 4 vCPUs, summing to 83 s.", "Its runs, timed or not, include those on the perfect crystal, and the semilocal search for the defect's structures."]}}